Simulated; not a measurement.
{"formula": "Sc4C2TeSe", "space_group": "P-6m2", "property": "optical response and colour of a metal", "method": {"name": "r²SCAN", "program": "dft", "known_error": "In our tests on 21 metals, its reflectance near 633 nm missed the measured one by 4 percentage points in the median, but by 19 to 28 in copper, TiN and AuAl₂, and in an earlier test by 38 in VN."}, "notes": ["The spectrum is that of independent particles, without local fields or spin–orbit coupling. The free electrons' damping isn't calculated, but taken as 0.1 eV. The transitions between bands are smeared by 0.1 eV, and their lifetimes, which would smooth peaks and dips, are left out.", "A reflectance is a flat surface's at normal incidence, and the colour is that of its mirror reflection in daylight. They and ε are means over polarisations. The film is free-standing and has that mean ε, and the sunlight is AM1.5G. The sphere is far smaller than the wavelength, and a value for a range is a mean over photon energy. The dip is the lowest clear local minimum from 390 to 750 nm, and its place is only rough.", "The lowest plasmon is taken as the first energy at which ε₁ rises through zero with an ε₂ under 2, or under 5 if that zero is sharp. The strongest peak of energy loss can lie far higher. Over 8 eV ε₁ often grazes zero, so the plasmon can be many eV wide, and another zero could have counted. Its energy hasn't been tested against measurement."], "structure": {"cell": {"a": 3.535, "c": 12.774}, "sites": [["Sc", "2g", 0, 0, 0.3555], ["Sc", "2h", "1/3", "2/3", 0.1689], ["C", "2i", "2/3", "1/3", 0.2594], ["Te", "1a", 0, 0, 0], ["Se", "1d", "1/3", "2/3", 0.5]], "relaxed_in": "r²SCAN", "starting_structure": "a calculated one from the Open Quantum Materials Database"}, "values": {"unscreened_plasma_energy_of_free_electrons_eV": 2.66, "least_unscreened_plasma_energy_over_polarisations_eV": 0.45, "polarisation_of_plasmon_and_onset": "across c", "lowest_plasmon_eV": 18.27, "interband_onset_eV": null, "reflectance_percent": {"450 nm": 32, "550 nm": 43, "633 nm": 37, "650 nm": 36}, "permittivity_at_633_nm": {"ε1": 13, "ε2": 8.3}, "dip_in_reflectance": {"wavelength_nm": 420, "reflectance_percent": 30}, "interband_ε2": {"0.5 eV": 5.5, "0.75 eV": 6.9, "1 eV": 11, "1.25 eV": 6.2, "1.5 eV": 4.2, "2 eV": 8.7, "3 eV": 7.4, "5 eV": 8.9}, "colour_CIELAB": {"L*": 70, "a*": -9, "b*": 9, "C*": 13}, "sunlight_absorbed_by_an_opaque_piece_percent": 62, "daylight_through_a_10_nm_film_percent": 32, "width_of_hyperbolic_range_eV": 0.06, "absorption_of_a_small_sphere_in_water_um2_per_um3": {"400 to 700 nm": 13, "700 to 1350 nm": 6.6}, "mean_interband_ε2_from_800_to_2500_nm": 7.2}, "ground_state": {"method": "r²SCAN", "program": "dft", "energy_above_hull_meV_per_atom": 0, "magnetic_order": "none"}, "notes_on_the_results": {"notes": ["The free electrons' plasma energy is 2.66 eV (3.2 across c and 0.5 along c). The plasmon is given for light polarised across c, where the crystal conducts best. That polarisation's ε₁ first rises through zero at 0.75 eV, but with an ε₂ of 13 that is too damped to count as a plasmon. The lowest zero that is sharp, or has little loss, is the plasmon at 18.27 eV.", "Up to 8 eV, the mean ε₂ of the transitions between bands has local peaks of 11 at 1.0 eV, 16 at 2.3 eV, 11 at 4.2 eV and 8.3 at 6.9 eV. For light polarised across c, the ε₂ of the transitions between bands is already over 1 at 0.3 eV, the lowest energy that is looked at, so no onset is given. A clear window, in which it stays under 1 just above the plasmon, is looked for only where the plasmon lies under 5 eV.", "At 633 nm, depending on the polarisation, it reflects 33% across c and 43% along c, a contrast of 10 points.", "Between 0.5 and 5 eV, a small sphere of it in water absorbs with its most prominent peak at 1.31 eV, where its cross-section for each volume is 15 μm² per μm³ and ε is −0.98 + 5.3i for the polarisation that absorbs most. By 5 eV that cross-section has risen further, to 42. The sphere's plasmon needs ε₁ near −3.5 and a small ε₂.", "From 0.45 eV to 0.51 eV the crystal is hyperbolic: ε₁ is negative for one polarisation and positive for another, and in both larger in size than ε₂. The loss matters least at 0.46 eV, where ε is −25 + 16i across c and 4.0 + 2.2i along c. Its lower end is set by the positive ε₁, and just beyond it ε is 2.6 + 3.0i along c. Its upper end is set by the negative ε₁, and just beyond it ε is −16 + 16i across c."]}, "run_times": {"this_property": ["r²SCAN single point with independent-particle optics (8 atoms, 576 k-points, 106 bands, k·p interpolation between the k-points): 58 s on 4 vCPUs (AMD EPYC)."]}}